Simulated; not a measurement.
{"formula": "Ba4IrAuI2", "space_group": "P2/m", "property": "relaxed structure and formation energy", "method": {"name": "r²SCAN+rVV10", "program": "our DFT code"}, "notes": ["A learned potential took the relaxation's first steps, and DFT finished it. No distortion of lower symmetry was looked for, except any that an order of spins or orbitals brings, so the crystal may be unstable against one.", "The values with spin–orbit coupling rest on a further run, with no atom moved. All the others leave it out. In our tests on six compounds, our DFT code and VASP differed by 0.01 eV per atom on average in the coupling's effect on the formation energy.", "The hull is built from a list of measured and predicted phases of these elements, in the same method. Most of those were relaxed by a learned potential and then loosely by DFT, which in a few left the potential's cell as it was.", "In our tests the cohesive energies of 22 transition metals missed by 0.4 eV per atom on average, and a compound carries its elements' errors in proportion.", "The states at the Fermi level are averaged over about 0.1 eV.", "A label such as Ba1 counts that element's sites, in the structure's order.", "The formation energy is relative to bcc Ba, fcc Ir, fcc Au and solid I₂.", "Our list of phases has no other structure of this formula, so none was compared."], "values": {"formation_energy_eV_per_atom": -1.072, "energy_above_hull_meV_per_atom": 21, "cohesive_energy_eV_per_atom": 3.97, "band_gap_eV": 0.0, "states_at_fermi_level_per_eV_per_atom": 0.69, "unenhanced_sommerfeld_coefficient_mJ_per_K2_per_mol_of_atoms": 1.62, "density_g_per_cm3": 6.41, "volume_Å3_per_atom": 38.62, "magnetic_order": "none", "formation_energy_with_spin_orbit_eV_per_atom": -1.045, "band_gap_with_spin_orbit_eV": 0.0, "states_at_fermi_level_with_spin_orbit_per_eV_per_atom": 0.73, "dimensions_of_bonding": 3, "is_polar": false, "nearest_neighbours_Å": {"Ba–Ir": 3.03, "Ba–Au": 3.23, "Ba–I": 3.59}, "neighbours": {"Ba1": "1 Ir at 3.03 Å, 2 Au at 3.25 Å and 3 I (2 at 3.59 and 1 at 3.75 Å)", "Ba2": "2 Ir at 3.10 Å, 1 Au at 3.23 Å and 3 I (1 at 3.59 and 2 at 3.73 Å)", "Ir": "6 Ba (2 at 3.03 and 4 at 3.10 Å) [octahedron, angles 85 to 95°]", "Au": "6 Ba (2 at 3.23 and 4 at 3.25 Å) [octahedron, angles 84 to 96°]", "I1": "6 Ba at 3.59 Å [IBa₆ octahedron, angles 74 to 106°]", "I2": "6 Ba (4 at 3.73 and 2 at 3.75 Å) [IBa₆ octahedron, angles 75 to 105°]"}, "lowest_mixture_of_other_formulas": [{"formula": "Ba2AuI", "space_group": "R-3m", "share_of_atoms": 0.5, "formation_energy_eV_per_atom": -1.208, "structure_is_from": "OQMD"}, {"formula": "Ba3IrI2", "space_group": "C2/m", "share_of_atoms": 0.265, "formation_energy_eV_per_atom": -1.195, "structure_is_by_analogy": true}, {"formula": "Ba2Ir2I", "space_group": "R-3m", "share_of_atoms": 0.184, "formation_energy_eV_per_atom": -0.891, "structure_is_by_analogy": true}, {"formula": "Ba6Ir", "space_group": "Pnma", "share_of_atoms": 0.051, "formation_energy_eV_per_atom": -0.159, "structure_is_from": "Alexandria"}], "energy_above_that_mixture_meV_per_atom": 21}, "structure": {"cell": {"a": 7.932, "b": 4.563, "c": 8.911, "beta": 106.71}, "sites": [["Ba", "2m", 0.2442, 0, 0.7942], ["Ba", "2n", 0.2185, 0.5, 0.1993], ["Ir", "1a", 0, 0, 0], ["Au", "1e", 0.5, 0.5, 0], ["I", "1f", 0, 0.5, 0.5], ["I", "1g", 0.5, 0, 0.5]], "relaxed_in": "r²SCAN+rVV10", "before_relaxation": {"source": "a calculated one from the Alexandria database", "space_group": "P2/m", "cell": {"a": 8.15, "b": 4.661, "c": 9.059, "beta": 106.79}, "sites": [["Ba", "2m", 0.2438, 0, 0.7952], ["Ba", "2n", 0.2165, 0.5, 0.1993], ["Ir", "1a", 0, 0, 0], ["Au", "1e", 0.5, 0.5, 0], ["I", "1f", 0, 0.5, 0.5], ["I", "1g", 0.5, 0, 0.5]]}}, "repeats": [{"of": "relaxation and ground state", "report": ["VASP relaxed Ba₄IrAuI₂ again in r²SCAN+rVV10, from our DFT code's structure but with its own starting spins, with VASP's own PAW files and energies of the elements. Our DFT code's values are in brackets.", "It has space group P2/m, with a = 7.950 Å (7.932 Å), b = 4.563 Å (4.563 Å), c = 8.921 Å (8.911 Å), β = 106.65° (106.71°), and no atom shifted by more than 0.002 Å within the cell.", "Formation energy: −1.075 eV per atom (−1.072).", "Volume: 38.76 Å³ per atom (38.62).", "Gap: 0.00 eV (0.00)."], "run_times": {"this_calculation": ["The learned potential PET-OMat, finite-difference Hessian to precondition DFT's relaxation, 2 runs (8 atoms): 10 to 11 s each on 4 vCPUs."]}}], "notes_on_the_results": {"notes": ["Through its 3 I, each Ba shares edges with 3 Ba, and corners with 9 Ba (Ba–I–Ba 74 to 180°). That count leaves out Ir and Au.", "No moments survive from a start with parallel spins. The first, coarse run had moments, which died in the relaxation."], "on_the_method": {"known_error": "On compounds with a large volume per atom in our tests, it missed measured formation enthalpies by 0.06 eV per atom and volumes by 1.7% on average. Its competing phases and elements may have used any of our builds. Put on one zero, their energies agreed within 0.13 meV per atom in nine of ten, but about one magnetic run in fifty ended in another state."}}, "run_times": {"relaxation_and_ground_state": ["The learned potential PET-MAD, first guess at the structure, which DFT may not use (8 atoms): 12 s on 4 vCPUs (AMD EPYC).", "Our DFT code, r²SCAN+rVV10 single point, 2 runs (8 atoms): 19 s (100 k-points, light settings) and 27 s (32 k-points, spin-polarised) on 4 vCPUs (Intel Xeon).", "Our DFT code, r²SCAN+rVV10 single point (8 atoms, 100 k-points, spin-polarised, light settings): 11 s on 16 vCPUs (Intel Xeon).", "Our DFT code, r²SCAN+rVV10 relaxation, 2 runs (8 atoms): 30 s (288 k-points, 4 steps) and 36 s (140 k-points, spin-polarised, 5 steps) on 16 vCPUs (Intel Xeon).", "Our DFT code, r²SCAN+rVV10 single point with band energies (8 atoms, 144 k-points, bands at 218 k-points): 23 s on 16 vCPUs (Intel Xeon).", "Our DFT code, r²SCAN+rVV10 single point with density of states (8 atoms, 72 k-points, 576-point k-mesh for the density of states): 14 s on 16 vCPUs (Intel Xeon).", "Our DFT code, r²SCAN+rVV10+SOC single point with density of states (8 atoms, 72 k-points, 576-point k-mesh for the density of states): 86 s on 16 vCPUs (Intel Xeon).", "Together these used 57 vCPU-minutes."]}}